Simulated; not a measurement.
{"formula": "NpNbO4", "space_group": "C2/c", "property": "orbital make-up of the electronic states", "method": {"name": "r²SCAN+U (U = 1 eV on Np), with Löwdin's projections of the states", "program": "dft", "known_error": "We haven't tested it with a U on an f shell, and without a U another choice of orbitals often changes a share by 10 to 60% of itself, and typically moves a centre by 0.1 eV, or by 0.3 for an early metal's d and 0.7 for a metal's p."}, "notes": ["The DFT code projects the states on free atoms' orbitals, made orthogonal by Löwdin's method, and our own script averages over energy, so counts and shares are approximate.", "A shell's centre is the mean energy of the middle 80% of its filled states, over all its element's atoms, and its marks are the means around their 10% and 90% points. Its count includes its share of the bonds, so a formally empty shell has one too.", "What a shell has below the lowest energy that is counted, as in the 2s bands of N, O and F, is left out, so its count can be short.", "Energies are from the valence-band top, and states are counted down to −12 eV. A shell may have gaps between its marks, so its centre is a mean and needn't be a level. Weight in a distant band can pull a mark far out, and the centre too.", "The U lowers the filled states of the shell that it acts on and raises the empty ones, so these figures depend on its size.", "In reality the 5f states of Np are much changed by spin–orbit coupling and by correlation, which are left out, so their figures are only a rough guide.", "The shares of the highest filled and the lowest empty state are means over any states that are degenerate with them. Those within 0.3 eV can differ, since a flatter band nearby can outweigh that state.", "The rest of the states lies in shells that aren't named, such as most elements' outer s, or in no orbital, as between the atoms. Most metals' empty p shells aren't projected on, so their neighbours' counts and shares take in part of that weight.", "The d shell of Np is wide enough to take in part of the neighbours' states, so its weight in the filled states can be too high.", "The remaining notes are on the crystal's structure and ground state.", "The ground state's moments on neptunium are the spins alone, without the orbital moments that spin–orbit coupling brings. The real moments on neptunium, and their order, may be quite different, or they may vanish.", "With spin–orbit coupling a gap in r²SCAN+U is usually too narrow, so it needn't be nearer the real one than the gap without.", "r²SCAN+U can choose the wrong magnetic order, or give one to a crystal that really has none."], "caution": "The crystal's structure or ground state is in some doubt; see the notes after the results.", "structure": {"cell": {"a": 7.256, "b": 11.372, "c": 5.171, "beta": 130.76}, "sites": [["Np", "4e", 0, 0.1313, 0.25], ["Nb", "4e", 0, 0.6028, 0.25], ["O", "8f", 0.1507, 0.2932, 0.6606], ["O", "8f", 0.2375, 0.4676, 0.1922]], "relaxed_in": "r²SCAN+U (U = 1 eV on Np)", "starting_structure": "a calculated one, made by putting other elements into a structure from the Materials Project or the Crystallography Open Database and relaxing it with the learned potential PET-OMat"}, "values": {"filled_shells": {"Np 6d": {"electrons_per_atom": 1.1, "centre_eV": -5.63, "lower_mark_eV": -7.0, "upper_mark_eV": -3.8}, "Np 5f": {"electrons_per_atom": 4.1, "centre_eV": -0.28, "lower_mark_eV": -2.5, "upper_mark_eV": -0.1}, "Nb 4d": {"electrons_per_atom": 2.6, "centre_eV": -6.11, "lower_mark_eV": -7.0, "upper_mark_eV": -4.2}, "O 2p": {"electrons_per_atom": 4.8, "centre_eV": -4.91, "lower_mark_eV": -6.7, "upper_mark_eV": -3.4}}, "shares_within_0.3_eV_of_the_valence_band_top_percent": {"Np 5f": 92, "O 2p": 4, "Nb 4d": 2, "Np 6d": 1, "the rest": 1}, "shares_within_0.3_eV_of_the_conduction_band_bottom_percent": {"Nb 4d": 65, "O 2p": 16, "Np 6d": 9, "Np 5f": 7, "the rest": 3}, "shares_of_the_highest_filled_state_percent": {"Np 5f": 88, "O 2p": 8, "Nb 4d": 2, "Np 6d": 1, "the rest": 1}, "shares_of_the_lowest_empty_state_percent": {"Nb 4d": 67, "O 2p": 13, "Np 6d": 12, "Np 5f": 7, "the rest": 2}}, "ground_state": {"method": "r²SCAN+U", "program": "dft", "energy_above_hull_meV_per_atom": 0, "magnetic_order": "antiferromagnetic"}, "notes_on_the_results": {"notes": ["The remaining notes are on the crystal's structure and ground state.", "The electrons with a U may settle in several states, and this is the lowest that a search found in this cell."]}, "run_times": {"this_property": ["r²SCAN+U single point with density of states (24 atoms, 75 k-points, 550-point k-mesh for the density of states, spin-polarised): 2.5 min on 16 vCPUs (Intel Xeon)."]}}